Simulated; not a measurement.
{"formula": "Ta2Ir2GaSb", "space_group": "I-42d", "property": "band gap", "method": {"name": "HSE06, without phonons or spin–orbit coupling, but for the values that name the coupling", "program": "dft", "known_error": "In our tests on nine compounds of Pd, Pt or Ir without moments, none an oxide, fluoride or chloride, HSE06 missed the measured gap by 0.3 eV on average, either way."}, "notes": ["In our tests on eight semiconductors of Ru or Ir, HSE06's gaps were 0.3 eV wider than measured on average, and r²SCAN's were the nearer in six.", "The change that spin–orbit coupling makes to the gap is from HSE06 made self-consistent with it."], "structure": {"cell": {"a": 6.103, "c": 12.18}, "sites": [["Ta", "8c", 0, 0, 0.2446], ["Ir", "8d", 0.247, 0.25, 0.125], ["Ga", "4a", 0, 0, 0], ["Sb", "4b", 0, 0, 0.5]], "relaxed_in": "r²SCAN", "starting_structure": "a calculated one from the Open Quantum Materials Database"}, "values": {"band_gap_eV": 1.37, "gap_type": "direct", "valence_top_at": "Γ", "conduction_bottom_at": "Γ", "least_direct_gap_eV": 1.37, "band_gap_with_spin_orbit_eV": 1.34, "least_direct_gap_with_spin_orbit_eV": 1.34}, "ground_state": {"method": "r²SCAN", "program": "dft", "energy_above_hull_meV_per_atom": 0, "band_gap_eV": 0.94, "band_gap_with_spin_orbit_eV": 0.91, "magnetic_order": "none"}, "run_times": {"this_property": ["HSE06 single point with band energies (12 atoms, 75 k-points, bands at 5 k-points): 57 s on 16 vCPUs (AMD EPYC).", "HSE06 single point (12 atoms, 16 k-points): 14 s on 16 vCPUs (AMD EPYC).", "HSE06+SOC single point (12 atoms, 16 k-points): 78 s on 16 vCPUs (AMD EPYC).", "Together these used 40 vCPU-minutes."]}}